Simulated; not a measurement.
{"guest": "Sc", "face": "W(110)", "about": "Sc in place of W, from the face inwards. That bears on whether it gathers at the face of a growing film of W, or is buried in it.", "method": "Plane-wave PAW DFT in VASP 6.6.1, with its usual datasets at 450 eV. rev-vdW-DF2 made the structures, from the proposals of the learned potential PET-MAD. RPBE, BEEF-vdW and r²SCAN+rVV10 are single points on those, with all lengths scaled to each one's own lattice. The face is an ideal one, in a small cell with no other defect, and energies are electronic unless they say otherwise. The slab is W48, 11.1 Å thick with its lowest 16 atoms held, in a cell of 0.57 nm² by 24.7 Å. Its k-mesh is 3×3 for structures and 5×5 for energies, which are extrapolated from a Gaussian smearing of 0.2 eV, and have a dipole correction. The slab's runs have no spin, and each state was tested for a magnet from one start in rev-vdW-DF2. Against rev-vdW-DF2's, lengths are +0.8% in RPBE, +0.5% in BEEF-vdW, -0.1% in r²SCAN+rVV10. The guest is counted from solid Sc, and the atom that it replaces from solid W.", "search": "One W atom was replaced in each of 3 of its planes. At each site, PET-MAD relaxed 32 starts up to 1.5 Å off the site, and DFT the lowest one or two that stayed within 2.4 Å of it and left the other atoms on theirs. Any structure in which whole planes of the film had slid was set aside, even if lower, since these values are for the unfaulted film. The guest may be lower between the atoms, on top of the face, or where a neighbour has filled the site, none of which is sought here, and nor is any barrier.", "known_errors": ["Our check against measurements, mostly quoted ones, had only lone atoms in pure metals, with no halogen and only two on a lattice site. It added the interstitials' zero-point energies. For the deepest H's energy against the enthalpy of solution in the bulk, in 14 cases (H), rev-vdW-DF2 was off by a mean 0.11 eV (24% of their mean size), and by 21% in the changes between them, which met our mark. The first figure is 42% in RPBE, 52% in BEEF-vdW and 23% in r²SCAN+rVV10. For the face's state against the deepest, beside the enthalpy of segregation, in 15 cases (C, S, Si and H), rev-vdW-DF2 was off by a mean 0.29 eV (23% of their mean size), and by 56% in the changes between them, which missed our mark. The first figure is 25% in RPBE, 25% in BEEF-vdW and 30% in r²SCAN+rVV10. Those on a lattice site were off by 0.70 eV (50%) and 0.75 eV (79%), against measurements that we had marked beforehand as weak.", "In random samples, the differences between a case's states and tops moved by a mean 0.01 eV (1% of their mean size) and at most 0.10 eV, in 174 cases, with two more k-points each way in rev-vdW-DF2. Lone atoms' formation energies then moved by a mean 0.01 eV (1% of their mean size) and at most 0.14 eV, in 171 cases. The Bader charges' grid wasn't tested.", "Our DFT code, a second code with its own datasets, differed on the energies between states and tops by a mean 0.02 eV (1% of their mean size) and at most 0.14 eV, in 122 cases, and in r²SCAN+rVV10 by a mean 0.02 eV (1% of their mean size) and at most 0.15 eV, in 122 cases. It didn't repeat the formation energies.", "On lattice sites, a larger slab moved those differences in rev-vdW-DF2 by a mean 0.11 eV (13% of their mean size) and at most 0.53 eV, in 18 cases, and the formation energies by a mean 0.09 eV (5% of their mean size) and at most 0.59 eV, in 20 cases.", "Between the atoms, a larger slab moved those differences in rev-vdW-DF2 by a mean 0.08 eV (4% of their mean size) and at most 0.37 eV, in 9 cases, and the formation energies by a mean 0.05 eV (4% of their mean size) and at most 0.20 eV, in 9 cases.", "With three times the starts, on the same potential, 1 of 119 states and 1 of 15 tops were new or over 0.05 eV lower."], "sites": [{"site_under_the_outermost_atoms_Å": 0.0, "the_guest_lies": "in the site", "formation_energy_eV": {"rev-vdW-DF2": -1.13, "RPBE": -0.91, "BEEF-vdW": -1.02, "r²SCAN+rVV10": -1.04, "range": "0.22 eV, 21% of their mean size", "signs": "agree"}, "energy_over_that_at_4.4_Å_eV": {"rev-vdW-DF2": -1.1, "RPBE": -1.1, "BEEF-vdW": -1.1, "r²SCAN+rVV10": -1.22, "range": "0.12 eV, 11% of their mean size", "signs": "agree"}, "in_rev-vdW-DF2": {"move_off_the_site_Å": 0.38, "height_over_the_clean_face's_outermost_atoms_Å": 0.38, "nearest_neighbours_Å": {"W": [2.87, 2.87, 2.87, 2.87, 3.0, 3.0, 3.17, 3.17, 3.36, 3.36]}, "bader_charge_e": 1.24, "largest_move_of_a_film_atom_Å": 0.1, "it_and_its_neighbours_Å": "Sc 0.00 0.00 0.38; W -2.68 -0.95 -0.02; W -0.01 -2.84 -0.02; W 2.68 0.95 -0.02; W 0.01 2.84 -0.02; W 1.29 -0.91 -2.17; W -1.29 0.91 -2.17; W 2.57 -1.82 -0.02; W -2.57 1.82 -0.02; W -1.28 -1.81 -2.15; W 1.28 1.81 -2.15"}}, {"site_under_the_outermost_atoms_Å": 2.2, "the_guest_lies": "in the site", "formation_energy_eV": {"rev-vdW-DF2": 0.04, "RPBE": 0.27, "BEEF-vdW": 0.15, "r²SCAN+rVV10": 0.29, "range": "0.25 eV, 133% of their mean size", "signs": "agree"}, "energy_over_that_at_4.4_Å_eV": {"rev-vdW-DF2": 0.06, "RPBE": 0.09, "BEEF-vdW": 0.06, "r²SCAN+rVV10": 0.1, "range": "0.04 eV, of values near zero", "signs": "agree"}, "in_rev-vdW-DF2": {"move_off_the_site_Å": 0.0, "height_over_the_clean_face's_outermost_atoms_Å": -2.17, "nearest_neighbours_Å": {"W": [2.77, 2.77, 2.78, 2.78, 2.78, 2.78, 2.78, 2.78, 3.1, 3.1, 3.18, 3.18, 3.18, 3.18]}, "bader_charge_e": 1.21, "largest_move_of_a_film_atom_Å": 0.09, "it_and_its_neighbours_Å": "Sc 0.00 0.00 -2.17; W -1.35 0.95 0.06; W 1.35 -0.95 0.06; W -0.01 -2.78 -2.16; W 0.01 2.78 -2.16; W 2.62 0.93 -2.16; W -2.62 -0.93 -2.16; W 1.31 -0.93 -4.44; W -1.31 0.93 -4.44; W 1.29 1.82 -0.01; W -1.29 -1.82 -0.01; W -1.29 -1.83 -4.42; W 1.29 1.83 -4.42; W -2.59 1.83 -2.15; W 2.59 -1.83 -2.15"}}, {"site_under_the_outermost_atoms_Å": 4.4, "the_guest_lies": "in the site", "formation_energy_eV": {"rev-vdW-DF2": -0.02, "RPBE": 0.18, "BEEF-vdW": 0.08, "r²SCAN+rVV10": 0.19, "range": "0.21 eV, 179% of their mean size", "signs": "too near zero to tell"}, "in_rev-vdW-DF2": {"move_off_the_site_Å": 0.01, "height_over_the_clean_face's_outermost_atoms_Å": -4.41, "nearest_neighbours_Å": {"W": [2.78, 2.78, 2.78, 2.78, 2.78, 2.78, 2.79, 2.79, 3.16, 3.16, 3.18, 3.18, 3.18, 3.18]}, "bader_charge_e": 1.22, "largest_move_of_a_film_atom_Å": 0.04, "it_and_its_neighbours_Å": "Sc 0.00 0.00 -4.41; W 0.01 2.78 -4.42; W -2.62 -0.93 -4.42; W 2.62 0.93 -4.42; W -0.01 -2.78 -4.42; W 1.32 -0.93 -6.68; W -1.31 0.93 -6.68; W -1.31 0.93 -2.13; W 1.31 -0.93 -2.13; W -1.29 -1.82 -6.65; W 1.29 1.82 -6.65; W 1.29 1.83 -2.16; W -1.29 -1.83 -2.16; W -2.59 1.83 -4.42; W 2.59 -1.83 -4.42"}}], "run_times": ["rev-vdW-DF2 single points on a crystal at several volumes in VASP, 2 runs (1 to 2 atoms): 403 to 442 s each on 16 vCPUs (AMD EPYC).", "RPBE single points on a crystal at several volumes in VASP, 2 runs (1 to 2 atoms): 21 to 56 s each on 16 vCPUs (AMD EPYC).", "BEEF-vdW single points on a crystal at several volumes in VASP, 2 runs (1 to 2 atoms): 228 to 589 s each on 16 vCPUs (AMD EPYC, Intel Xeon).", "r²SCAN+rVV10 single points on a crystal at several volumes in VASP, 2 runs (1 to 2 atoms): 94 to 231 s each on 16 vCPUs (AMD EPYC).", "a search with the learned potential PET-MAD, 4 runs (48 atoms): 26 to 45 s each on 16 vCPUs (AMD EPYC, Intel Xeon).", "rev-vdW-DF2 relaxation of a slab in VASP, with the learned potential PET-MAD choosing the steps, 5 runs (48 atoms): 669 to 1,064 s each on 16 vCPUs (AMD EPYC).", "rev-vdW-DF2 single point on a slab in VASP, with Bader's charges by critic2, 4 runs (48 atoms): 610 to 1,058 s each on 16 vCPUs (AMD EPYC).", "RPBE, BEEF-vdW and r²SCAN+rVV10 single points on a slab in VASP, 4 runs (48 atoms): 2,260 to 4,807 s each on 16 vCPUs (AMD EPYC, Intel Xeon).", "rev-vdW-DF2 test for spin in VASP, 4 runs (48 atoms): 1,058 to 10,785 s each on 16 vCPUs (AMD EPYC)."]}